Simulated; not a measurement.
{"formula": "Hf2TaC2", "space_group": "C2/c", "property": "relaxed structure and formation energy", "method": {"name": "r²SCAN", "program": "dft", "known_error": "On alloys and other crystals with few anions or none in our tests, it missed measured formation enthalpies by 0.05 eV per atom and volumes by 1.5% on average. Its competing phases and elements may have used any of our builds. Put on one zero, their energies agreed within 0.13 meV per atom in nine of ten, but about one magnetic run in fifty ended in another state."}, "notes": ["A learned potential took the relaxation's first steps, and DFT finished it. No distortion of lower symmetry was looked for, except any that an order of spins or orbitals brings, so the crystal may be unstable against one.", "The values with spin–orbit coupling rest on a further run, with no atom moved. All the others leave it out.", "The hull is built from a list of measured and predicted phases of these elements, in the same method. Most of those were relaxed by a learned potential and then loosely by DFT, which in a few left the potential's cell as it was.", "In our tests the cohesive energies of 22 transition metals missed by 0.4 eV per atom on average, and a compound carries its elements' errors in proportion.", "The states at the Fermi level are averaged over about 0.1 eV.", "A label such as Hf1 counts that element's sites, in the structure's order.", "The formation energy is relative to hcp Hf, bcc Ta and graphite.", "Our list of phases has no other structure of this formula, so none was compared."], "values": {"formation_energy_eV_per_atom": -0.824, "energy_above_hull_meV_per_atom": 79, "cohesive_energy_eV_per_atom": 8.01, "band_gap_eV": 0.0, "states_at_fermi_level_per_eV_per_atom": 0.32, "unenhanced_sommerfeld_coefficient_mJ_per_K2_per_mol_of_atoms": 0.75, "density_g_per_cm3": 13.08, "volume_Å3_per_atom": 14.26, "magnetic_order": "none", "formation_energy_with_spin_orbit_eV_per_atom": -0.828, "band_gap_with_spin_orbit_eV": 0.0, "states_at_fermi_level_with_spin_orbit_per_eV_per_atom": 0.32, "dimensions_of_bonding": 3, "is_polar": false, "nearest_neighbours_Å": {"Ta–C": 2.14, "Hf–C": 2.27}, "neighbours": {"Hf1": "4 C at 2.27 Å, 5 Ta (2 at 3.08, 2 at 3.26 and 1 at 3.55 Å) and 7 Hf at 3.14 to 3.27 Å", "Hf2": "4 C (2 at 2.31 and 2 at 2.32 Å), 5 Ta (1 at 3.09, 2 at 3.31 and 2 at 3.34 Å) and 7 Hf at 3.16 to 3.27 Å", "Ta": "4 C (2 at 2.14 and 2 at 2.21 Å), 2 Ta at 3.02 Å and 10 Hf at 3.08 to 3.55 Å", "C": "2 Ta at 2.14 and 2.21 Å and 4 Hf (2 at 2.27, 1 at 2.31 and 1 at 2.32 Å)"}, "lowest_mixture_of_other_formulas": [{"formula": "Hf6C5", "space_group": "C2/m", "share_of_atoms": 0.733, "formation_energy_eV_per_atom": -1.04, "structure_is_from": "Alexandria"}, {"formula": "Ta2C", "space_group": "P-3m1", "share_of_atoms": 0.2, "formation_energy_eV_per_atom": -0.698, "structure_is_from": "the Materials Project"}, {"formula": "Ta", "space_group": "P-42_1m", "share_of_atoms": 0.067, "formation_energy_eV_per_atom": -0.01, "lies_below_the_elements_reference": true, "structure_is_from": "the Materials Project"}], "energy_above_that_mixture_meV_per_atom": 79}, "structure": {"cell": {"a": 5.53, "b": 9.81, "c": 5.527, "beta": 107.91}, "sites": [["Hf", "4e", 0, 0.0757, 0.25], ["Hf", "4e", 0, 0.7532, 0.25], ["Ta", "4e", 0, 0.4379, 0.25], ["C", "8f", 0.2424, 0.4172, 0.0004]], "relaxed_in": "r²SCAN", "before_relaxation": {"source": "a calculated one from the Alexandria database", "space_group": "C2/c", "cell": {"a": 5.555, "b": 9.827, "c": 5.553, "beta": 108.05}, "sites": [["Hf", "4e", 0, 0.0754, 0.25], ["Hf", "4e", 0, 0.753, 0.25], ["Ta", "4e", 0, 0.438, 0.25], ["C", "8f", 0.2429, 0.4169, 0.001]]}}, "notes_on_the_results": {"notes": ["Through its 4 C, Hf1 shares edges with 3 Hf and 2 Ta, and corners with 6 Hf (Hf–C–Hf 90 to 177°) and 4 Ta. Through its 4 C, Hf2 shares edges with 3 Hf and 1 Ta, and corners with 6 Hf (Hf–C–Hf 90 to 177°) and 6 Ta. Through its 4 C, Ta shares edges with 3 Hf and 2 Ta, and corners with 10 Hf.", "No lower state came from starting with parallel or opposed spins."]}, "run_times": {"relaxation_and_ground_state": ["The learned potential PET-MAD, first guess at the structure, which DFT may not use (10 atoms): 9 s on 4 vCPUs (Intel Xeon).", "r²SCAN single point, 10 runs: from 8 s (10 atoms, 4×4×4 k-mesh, spin-polarised) to 40 s (10 atoms, 294 k-points, spin-polarised, light settings) on 4 vCPUs, summing to 3.8 min.", "r²SCAN single point, 2 runs (20 atoms, 144 k-points, spin-polarised, light settings): 29 to 36 s each on 16 vCPUs (Intel Xeon).", "r²SCAN single point (20 atoms, 147 k-points, spin-polarised, light settings): 3 s on one H100 GPU.", "r²SCAN relaxation (10 atoms, 288 k-points, 5 steps): 10 s on 16 vCPUs (AMD EPYC).", "r²SCAN single point with band energies (10 atoms, 288 k-points, bands at 452 k-points): 61 s on 4 vCPUs (Intel Xeon 6975P-C).", "r²SCAN single point with density of states (10 atoms, 135 k-points, 1,080-point k-mesh for the density of states): 36 s on 16 vCPUs (AMD EPYC).", "r²SCAN+SOC single point with density of states (10 atoms, 135 k-points, 1,080-point k-mesh for the density of states): 31 s on 16 vCPUs (AMD EPYC).", "Together these used 58 vCPU-minutes and 3 s of an H100."]}}